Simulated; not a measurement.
{"formula": "ScHf3C4", "space_group": "P2/c", "property": "orbital make-up of the electronic states", "method": {"name": "r²SCAN, with Löwdin's projections of the states", "program": "our DFT code", "known_error": "In our tests on 61 crystals, our DFT code and VASP agreed within 0.05 eV on a centre and 1 point on a share nine times in ten, but another choice of orbitals often changes a share by 10 to 60% of itself, and typically moves a centre by 0.1 eV, or by 0.3 for an early metal's d and 0.7 for a metal's p."}, "notes": ["Our DFT code projects the states on free atoms' orbitals, made orthogonal by Löwdin's method, and our own script averages over energy, so counts and shares are approximate.", "A shell's centre is the mean energy of the middle 80% of its filled states, over all its element's atoms, and its marks are the means around their 10% and 90% points. Its count includes its share of the bonds, so a formally empty shell has one too.", "Energies are from the Fermi level, and states are counted down to −17 eV. A shell may have gaps between its marks, so its centre is a mean and needn't be a level. Weight in a distant band can pull a mark far out, and the centre too.", "Densities of states are of both spins, and are converged to about 5%, except beside narrow peaks and in dips. Those at the Fermi level are averaged over about 0.1 eV, so beside a steep edge they take in its tail.", "The rest of the states lies in shells that aren't named, such as most elements' outer s, or in no orbital, as between the atoms. Most metals' empty p shells aren't projected on, so their neighbours' counts and shares take in part of that weight.", "The d shell of Sc is wide enough to take in part of the neighbours' states, so its weight in the filled states and at the Fermi level can be too high.", "These states are calculated without spin–orbit coupling, which would split Hf 5d."], "values": {"filled_shells": {"Sc 3d": {"electrons_per_atom": 1.8, "centre_eV": null, "lower_mark_eV": null, "upper_mark_eV": -0.5}, "Hf 5d": {"electrons_per_atom": 2.8, "centre_eV": null, "lower_mark_eV": null, "upper_mark_eV": -1.0}, "C 2p": {"electrons_per_atom": 3.3, "centre_eV": -2.11, "lower_mark_eV": -3.9, "upper_mark_eV": -0.6}}, "states_at_the_fermi_level_per_eV_per_atom": 0.28, "mean_states_per_eV_per_atom_in_ranges_from_the_fermi_level": {"−1.5 to 0 eV": 0.52, "−0.3 to 0 eV": 0.34, "0 to 0.3 eV": 0.24, "0 to 1.5 eV": 0.14}, "shares_at_the_fermi_level_percent": {"C 2p": 68, "Hf 5d": 19, "Sc 3d": 9, "the rest": 4}, "states_at_the_fermi_level_per_eV_per_atom_of_its_element": {"Sc 3d": 0.2, "Hf 5d": 0.14, "C 2p": 0.38}}, "structure": {"cell": {"a": 5.69, "b": 6.569, "c": 5.69, "beta": 109.51}, "sites": [["Sc", "2e", 0, 0.1241, 0.25], ["Hf", "2e", 0, 0.6261, 0.25], ["Hf", "2f", 0.5, 0.3738, 0.25], ["Hf", "2f", 0.5, 0.8762, 0.25], ["C", "4g", 0.2511, 0.3776, 0.5029], ["C", "4g", 0.2558, 0.1282, 0.9989]], "relaxed_in": "r²SCAN", "starting_structure": "a calculated one from the Alexandria database"}, "ground_state": {"method": "r²SCAN", "program": "our DFT code", "energy_above_hull_meV_per_atom": 43, "magnetic_order": "none"}, "notes_on_the_results": {"notes": ["Part of Sc 3d lies far down, among the s bands, which pull its lower mark down to −8.2 eV, and can pull its centre too, which comes out at −2.18 eV, so neither is given as a value.", "Part of Hf 5d lies far down, among the s bands, which pull its lower mark down to −9.7 eV, and can pull its centre too, which comes out at −3.19 eV, so neither is given as a value.", "Within 1.5 eV of the Fermi level the density of states, per eV and atom and averaged over about 0.1 eV, is highest (1.05) at the lower end of that range. Within 1.5 eV of the Fermi level it is lowest (0.096) at +0.85 eV."]}, "run_times": {"this_property": ["Our DFT code, r²SCAN single point with density of states (16 atoms, 294 k-points, 1,440-point k-mesh for the density of states): 1.8 min on 16 vCPUs (Intel Xeon)."]}}